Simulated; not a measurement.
{"formula": "LaY5Al3", "space_group": "P-62m", "property": "magnetic moments under pressure", "method": {"name": "r²SCAN, from cells of slightly less and more volume with the shape and atoms relaxed, at 0 K", "program": "dft", "known_error": "In our tests of r²SCAN on three strongly magnetic metals, the net moment's fall with pressure was within 12% of the measured one in two of them, but three times too small in YFe₂, and in 29 crystals whose d ln m/d ln V was 1 or more, another meta-GGA found no magnetic order in half, and typically differed by a factor of two in the rest."}, "caution": "The crystal's structure or ground state is in some doubt; see the notes after the results.", "structure": {"cell": {"a": 9.18, "c": 6.723}, "sites": [["La", "2e", 0, 0, 0.2235], ["Y", "3f", 0.3398, 0, 0], ["Y", "3g", 0.6847, 0, 0.5], ["Y", "4h", "1/3", "2/3", 0.2581], ["Al", "3f", 0.6653, 0, 0], ["Al", "3g", 0.3549, 0, 0.5]], "relaxed_in": "r²SCAN", "starting_structure": "a calculated one from the Alexandria database"}, "values": {"log_moment_slope_with_log_volume": 0.77, "hydrostatic_bulk_modulus_GPa": 53.1}, "ground_state": {"method": "r²SCAN", "program": "dft", "energy_above_hull_meV_per_atom": 25, "magnetic_order": "ferromagnetic", "kind_of_order_is_decided_in_this_method": false}, "notes_on_the_results": {"notes": ["With 2% less and more volume (steps of 0.02 in ln V), and the shape and atoms relaxed, in the same magnetic order, the pressure changes by +1.10 and −1.03 GPa, which is a bulk modulus of 53.1 GPa. Each 1% of volume changes a by 0.30% and c by 0.40%.", "The integral of the spin density's size, which is 0.24 μB per atom, changes by −1.44% when squeezed and by +1.64% when stretched, so d ln m/d ln V is 0.77. The net moment changes by −0.015 and +0.017 μB per formula unit.", "The remaining notes are on the crystal's structure and ground state.", "The crystal's relaxation began in space group P6_3/mcm with 18 atoms in the primitive cell, and didn't keep that symmetry.", "The magnetic order is undecided, since the lowest states are too close to rank with confidence. DFT often gives a metal weak moments that the real one lacks, so this one's may not be real."]}, "run_times": {"this_property": ["r²SCAN relaxation in a fixed cell, 5 runs (36 atoms, 144 k-points, spin-polarised): from 2.8 min (3 steps) to 10 min (4 steps) on 16 vCPUs, summing to 26 min."]}}